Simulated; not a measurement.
{"formula": "C26H26N2O3S", "space_group": "P1", "property": "orbital make-up of the electronic states", "method": {"name": "r²SCAN+rVV10, with Löwdin's projections of the states", "program": "our DFT code", "known_error": "In our tests on 61 crystals, our DFT code and VASP agreed within 0.05 eV on a centre and 1 point on a share nine times in ten, but another choice of orbitals often changes a share by 10 to 60% of itself, and typically moves a centre by 0.1 eV, or by 0.3 for an early metal's d and 0.7 for a metal's p."}, "notes": ["Our DFT code projects the states on free atoms' orbitals, made orthogonal by Löwdin's method, and our own script averages over energy, so counts and shares are approximate.", "A shell's centre is the mean energy of the middle 80% of its filled states, over all its element's atoms, and its marks are the means around their 10% and 90% points. Its count includes its share of the bonds, so a formally empty shell has one too.", "What a shell has below the lowest energy that is counted, as in the 2s bands of N, O and F, is left out, so its count can be short.", "Energies are from the valence-band top, and states are counted down to −12 eV. A shell may have gaps between its marks, so its centre is a mean and needn't be a level. Weight in a distant band can pull a mark far out, and the centre too.", "The shares of the highest filled and the lowest empty state are means over any states that are degenerate with them. Those within 0.3 eV can differ, since a flatter band nearby can outweigh that state.", "The rest of the states lies in shells that aren't named, such as most elements' outer s, or in no orbital, as between the atoms."], "caution": "The crystal's structure or ground state is in some doubt; see the notes after the results.", "structure": {"cell": {"a": 7.67, "b": 8.07, "c": 9.746, "alpha": 67.15, "beta": 72.6, "gamma": 85.22}, "sites": [["C", "1a", 0, 0, 0], ["C", "1a", 0.0213, 0.3618, 0.396], ["C", "1a", 0.1681, 0.9137, 0.0122], ["C", "1a", 0.2974, 0.8718, 0.9009], ["C", "1a", 0.3437, 0.4592, 0.526], ["C", "1a", 0.3816, 0.2758, 0.1315], ["C", "1a", 0.429, 0.6237, 0.4941], ["C", "1a", 0.4432, 0.3249, 0.8528], ["C", "1a", 0.447, 0.3158, 0.5148], ["C", "1a", 0.4632, 0.7865, 0.9236], ["C", "1a", 0.5164, 0.7445, 0.0601], ["C", "1a", 0.585, 0.7392, 0.8049], ["C", "1a", 0.6156, 0.6419, 0.456], ["C", "1a", 0.6402, 0.3294, 0.4746], ["C", "1a", 0.6746, 0.6578, 0.0736], ["C", "1a", 0.6621, 0.1732, 0.9943], ["C", "1a", 0.7264, 0.4947, 0.4466], ["C", "1a", 0.7159, 0.103, 0.1326], ["C", "1a", 0.7496, 0.1825, 0.4638], ["C", "1a", 0.7418, 0.6518, 0.8247], ["C", "1a", 0.7799, 0.1488, 0.8602], ["C", "1a", 0.8808, 0.0224, 0.1328], ["C", "1a", 0.9193, 0.507, 0.4075], ["C", "1a", 0.9368, 0.1983, 0.4249], ["C", "1a", 0.9427, 0.0644, 0.8639], ["C", "1a", 0.9515, 0.5138, 0.9816], ["H", "1a", -0.0114, 0.4349, 0.9092], ["H", "1a", 0.0269, 0.0461, 0.7596], ["H", "1a", 0.0619, 0.6115, 0.9475], ["H", "1a", 0.1688, 0.3727, 0.3654], ["H", "1a", 0.1916, 0.8799, 0.1246], ["H", "1a", 0.1958, 0.4483, 0.5606], ["H", "1a", 0.2771, 0.8993, 0.7884], ["H", "1a", 0.2735, 0.3654, 0.1004], ["H", "1a", 0.3346, 0.419, 0.8632], ["H", "1a", 0.3208, 0.1448, 0.2173], ["H", "1a", 0.3838, 0.1892, 0.5365], ["H", "1a", 0.4347, 0.7792, 0.1565], ["H", "1a", 0.4536, 0.3332, 0.1852], ["H", "1a", 0.3917, 0.2142, 0.8357], ["H", "1a", 0.554, 0.3966, 0.7497], ["H", "1a", 0.5525, 0.7706, 0.6968], ["H", "1a", 0.6263, 0.1105, 0.2392], ["H", "1a", 0.6789, 0.7693, 0.4316], ["H", "1a", 0.6813, 0.0582, 0.4865], ["H", "1a", 0.7202, 0.6231, 0.1758], ["H", "1a", 0.7409, 0.1937, 0.7538], ["H", "1a", 0.8394, 0.6144, 0.7365], ["H", "1a", 0.9229, 0.9736, 0.2384], ["H", "1a", 0.9244, 0.425, 0.1036], ["H", "1a", 0.9861, 0.6315, 0.3873], ["H", "1a", 1.0201, 0.0852, 0.4165], ["O", "1a", 0.144, 0.7347, 0.6515], ["O", "1a", 0.2103, 0.8499, 0.3692], ["O", "1a", 0.4006, 0.949, 0.4871], ["N", "1a", 0.5043, 0.2618, 0.9909], ["N", "1a", 0.7847, 0.6088, 0.9591], ["S", "1a", 0.284, 0.8053, 0.5015]], "relaxed_in": "r²SCAN+rVV10", "starting_structure": "a measured one from the Crystallography Open Database"}, "values": {"filled_shells": {"C 2p": {"electrons_per_atom": 2.8, "centre_eV": -5.49, "lower_mark_eV": -9.5, "upper_mark_eV": -2.0}, "H 1s": {"electrons_per_atom": 0.7, "centre_eV": -6.31, "lower_mark_eV": -9.9, "upper_mark_eV": -3.8}, "O 2p": {"electrons_per_atom": 4.9, "centre_eV": -3.52, "lower_mark_eV": -7.1, "upper_mark_eV": -1.4}, "N 2p": {"electrons_per_atom": 2.8, "centre_eV": -5.86, "lower_mark_eV": -8.7, "upper_mark_eV": -0.7}, "S 3p": {"electrons_per_atom": 1.3, "centre_eV": -6.82, "lower_mark_eV": -8.8, "upper_mark_eV": -4.7}}, "shares_within_0.3_eV_of_the_valence_band_top_percent": {"C 2p": 61, "N 2p": 31, "H 1s": 7, "the rest": 1}, "shares_within_0.3_eV_of_the_conduction_band_bottom_percent": {"C 2p": 77, "N 2p": 17, "H 1s": 3, "the rest": 3}, "shares_of_the_highest_filled_state_percent": {"C 2p": 59, "N 2p": 31, "H 1s": 8, "the rest": 1}, "shares_of_the_lowest_empty_state_percent": {"C 2p": 76, "N 2p": 18, "H 1s": 3, "the rest": 3}}, "ground_state": {"method": "r²SCAN+rVV10", "program": "our DFT code", "energy_above_hull_meV_per_atom": 177, "magnetic_order": "none"}, "notes_on_the_results": {"notes": ["The remaining notes are on the crystal's structure and ground state.", "Its volume ends 6% smaller than in the measured structure from which it began. The calculation leaves out thermal and zero-point expansion.", "In our tests on crystals of molecules, so narrow a gap in r²SCAN+rVV10 was typically 25 to 40% narrower than HSE06's, which may itself be too narrow."]}, "run_times": {"this_property": ["Our DFT code, r²SCAN+rVV10 single point with density of states (58 atoms, 48 k-points, 448-point k-mesh for the density of states): 3.1 min on 16 vCPUs (AMD EPYC)."]}}